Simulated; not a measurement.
{"formula": "CsYbBr3", "space_group": "Pm-3m", "property": "orbital make-up of the electronic states", "method": {"name": "r²SCAN+rVV10, with Löwdin's projections of the states", "program": "our DFT code", "known_error": "In our tests on 61 crystals, our DFT code and VASP agreed within 0.05 eV on a centre and 1 point on a share nine times in ten, but another choice of orbitals often changes a share by 10 to 60% of itself, and typically moves a centre by 0.1 eV, or by 0.3 for an early metal's d and 0.7 for a metal's p."}, "notes": ["Our DFT code projects the states on free atoms' orbitals, made orthogonal by Löwdin's method, and our own script averages over energy, so counts and shares are approximate.", "A shell's centre is the mean energy of the middle 80% of its filled states, over all its element's atoms, and its marks are the means around their 10% and 90% points. Its count includes its share of the bonds, so a formally empty shell has one too.", "Energies are from the valence-band top, and states are counted down to −12 eV, or −17 for Cs 5p, Yb 5d and Br 4p. A shell may have gaps between its marks, so its centre is a mean and needn't be a level. Weight in a distant band can pull a mark far out, and the centre too.", "The shares of the highest filled and the lowest empty state are means over any states that are degenerate with them. Those within 0.3 eV can differ, since a flatter band nearby can outweigh that state.", "The empty d shell of Cs isn't projected on, so the other atoms' shares take in part of that weight.", "The d shell of Yb is wide enough to take in part of the neighbours' states, so its weight in the filled states can be too high.", "These states are calculated without spin–orbit coupling, which would split Br 4p, Cs 5p and Yb 4f, and could mix or swap the make-up of the band edges.", "The remaining notes are on the crystal's structure and ground state.", "r²SCAN binds trivalent Yb too weakly, by about 0.6 eV for each Yb atom beyond its usual error, and divalent YbCl₂ by 0.4, in our tests against measurement.", "r²SCAN puts ytterbium's filled 4f states too high, so the real gap may be much wider than r²SCAN's.", "With spin–orbit coupling a gap in r²SCAN+rVV10 is usually too narrow, so it needn't be nearer the real one than the gap without."], "caution": "Some of these results are doubtful; see the notes after them.", "values": {"filled_shells": {"Cs 5p": {"electrons_per_atom": 6.0, "centre_eV": -10.76, "lower_mark_eV": -10.8, "upper_mark_eV": -10.7}, "Yb 5d": {"electrons_per_atom": 1.1, "centre_eV": -5.65, "lower_mark_eV": -6.7, "upper_mark_eV": -5.0}, "Yb 4f": {"electrons_per_atom": 14.0, "centre_eV": -0.09, "lower_mark_eV": -0.1, "upper_mark_eV": 0.0}, "Br 4p": {"electrons_per_atom": 5.5, "centre_eV": -5.3, "lower_mark_eV": -6.2, "upper_mark_eV": -4.5}}, "shares_within_0.3_eV_of_the_valence_band_top_percent": {"Yb 4f": 99}, "shares_within_0.3_eV_of_the_conduction_band_bottom_percent": {"Yb 5d": 4, "Br 4p": 2, "the rest": 94}, "shares_of_the_highest_filled_state_percent": {"Yb 4f": 98, "Br 4p": 2}, "shares_of_the_lowest_empty_state_percent": {"the rest": 100}}, "structure": {"cell": {"a": 5.651}, "sites": [["Cs", "1a", 0, 0, 0], ["Yb", "1b", 0.5, 0.5, 0.5], ["Br", "3c", 0, 0.5, 0.5]], "relaxed_in": "r²SCAN+rVV10", "starting_structure": "a calculated one from the Materials Project"}, "ground_state": {"method": "r²SCAN+rVV10", "program": "our DFT code", "energy_above_hull_meV_per_atom": 0, "magnetic_order": "none"}, "notes_on_the_results": {"notes": ["The highest energy at which Cs 5p holds most of the states is −10.68 eV, and the next band begins 3.30 eV above that.", "The rest of the states lies in shells that aren't named, such as most elements' outer s, or in no orbital, as between the atoms. At the conduction-band bottom it is so large that the named shells are a poor description. Most metals' empty p shells aren't projected on, so their neighbours' counts and shares take in part of that weight."]}, "run_times": {"this_property": ["Our DFT code, r²SCAN+rVV10 single point with density of states (5 atoms, 5×5×5 k-mesh, 10×10×10 k-mesh for the density of states): 13 s on 4 vCPUs (AMD EPYC)."]}}